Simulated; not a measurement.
{"formula": "Zr5Pd", "space_group": "Cmmm", "property": "optical response and colour of a metal", "method": {"name": "r²SCAN", "program": "dft", "known_error": "In our tests on 21 metals, its reflectance near 633 nm missed the measured one by 4 percentage points in the median, but by 19 to 28 in copper, TiN and AuAl₂, and in an earlier test by 38 in VN."}, "notes": ["The spectrum is that of independent particles, without local fields or spin–orbit coupling. The free electrons' damping isn't calculated, but taken as 0.1 eV. The transitions between bands are smeared by 0.1 eV, and their lifetimes, which would smooth peaks and dips, are left out.", "A reflectance is a flat surface's at normal incidence, and the colour is that of its mirror reflection in daylight. They and ε are means over polarisations. The film is free-standing and has that mean ε, and the sunlight is AM1.5G. The sphere is far smaller than the wavelength, and a value for a range is a mean over photon energy.", "The lowest plasmon is taken as the first energy at which ε₁ rises through zero with an ε₂ under 2, or under 5 if that zero is sharp. The strongest peak of energy loss can lie far higher. Over 8 eV ε₁ often grazes zero, so the plasmon can be many eV wide, and another zero could have counted. Its energy hasn't been tested against measurement."], "caution": "The crystal's structure or ground state is in some doubt; see the notes after the results.", "values": {"unscreened_plasma_energy_of_free_electrons_eV": 3.66, "least_unscreened_plasma_energy_over_polarisations_eV": 2.93, "polarisation_of_plasmon_and_onset": "along c", "lowest_plasmon_eV": 16.28, "interband_onset_eV": null, "reflectance_percent": {"450 nm": 54, "550 nm": 57, "633 nm": 64, "650 nm": 65}, "permittivity_at_633_nm": {"ε1": -8.5, "ε2": 20}, "interband_ε2": {"0.5 eV": 115, "0.75 eV": 73, "1 eV": 51, "1.25 eV": 35, "1.5 eV": 28, "2 eV": 19, "3 eV": 14, "5 eV": 10}, "plasmonic_quality_−ε1/ε2_at_633_nm": 0.42, "colour_CIELAB": {"L*": 80, "a*": 4, "b*": 4, "C*": 5}, "sunlight_absorbed_by_an_opaque_piece_percent": 35, "daylight_through_a_10_nm_film_percent": 25, "width_of_hyperbolic_range_eV": 0.0, "absorption_of_a_small_sphere_in_water_um2_per_um3": {"400 to 700 nm": 16, "700 to 1350 nm": 4.0}, "mean_interband_ε2_from_800_to_2500_nm": 56}, "structure": {"cell": {"a": 4.906, "b": 15.094, "c": 3.469}, "sites": [["Zr", "2a", 0, 0, 0], ["Zr", "4i", 0, 0.3501, 0], ["Zr", "4j", 0, 0.177, 0.5], ["Pd", "2c", 0.5, 0, 0.5]], "relaxed_in": "r²SCAN", "starting_structure": "a calculated one from the Alexandria database"}, "ground_state": {"method": "r²SCAN", "program": "dft", "energy_above_hull_meV_per_atom": 84, "magnetic_order": "none"}, "notes_on_the_results": {"notes": ["The free electrons' plasma energy is 3.66 eV (3.6 along a, 2.9 along b and 4.3 along c). The plasmon is given for light polarised along c, where the crystal conducts best. With the transitions between bands, the lowest plasmon lies at 16.28 eV, where that polarisation's ε₁ rises through zero and ε₂, with the free electrons' part, is 0.62.", "For light polarised along c, the ε₂ of the transitions between bands is already over 1 at 0.3 eV, the lowest energy that is looked at, so no onset is given. A clear window, in which it stays under 1 just above the plasmon, is looked for only where the plasmon lies under 5 eV.", "At 633 nm, depending on the polarisation, it reflects 62% along a, 64% along b and 66% along c, a contrast of 5 points by the unrounded values.", "The absorption of a small sphere of it in water has no strong, clear peak between 0.5 and 5 eV, but rises to 53 μm² per μm³ by 5 eV. The sphere's plasmon needs ε₁ near −3.5 and a small ε₂.", "From 3.84 eV to 4.03 eV, ε₁ is negative for one polarisation and positive for another. But to count as hyperbolic it has to be larger in size than ε₂ in both, and no such range is 0.05 eV wide. Within that stretch it comes nearest at 3.92 eV, where ε is 0.22 + 12i along a, −0.57 + 9.7i along b and −2.9 + 10i along c.", "The remaining notes are on the crystal's structure and ground state.", "Another structure of this formula, one from Alexandria in space group P4/mmm, lies 45 meV per atom below the crystal."]}, "run_times": {"this_property": ["r²SCAN single point with independent-particle optics (6 atoms, 432 k-points, 216-point k-mesh for the optics, 108 bands, k·p interpolation between the k-points): 91 s on 4 vCPUs (Intel Xeon)."]}}